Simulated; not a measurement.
{"material": "amorphous SiO₂/largely crystalline HfO₂ with an oxide layer of 75% Nd and 25% Dy", "family": "dipole layers between amorphous silica and largely crystalline hafnia", "design": {"dopant": "Dy", "codopant": "Nd", "share": 75}, "added_cations_1e14_per_cm2": {"Dy": 1.81, "Nd": 5.44}, "method": "Learned potentials made this structure. NEP89 quenched the two films, and PET-MAD relaxed them, and then, with every mass set to 25 u, melted the middle of the stack at 5000 K, held it at 3200 K for 4.5 ps, cooled it to 1400 K in 9 ps and then to 100 K, and relaxed it. r²SCAN in our DFT code at 500 eV (PAW, Γ point, dipole correction) then relaxed it for up to 12 steps, towards 0.12 eV/Å. Atoms tagged 0 stayed where the potentials put them, and those tagged 2 moved as one body. The undoped stacks' and crystalline oxides' values were calculated beforehand in our DFT code, with the same PAW files. A threshold shift is the vacuum step of a blank, which is the same stack with a layer of HfO₂, less this stack's. The learned potential is poor for open 4f shells, so it melted Y in place of Dy, and only the DFT relaxation tells the two apart. There Dy is trivalent, with its 4f electrons held in the core, so their levels are left out of the gap. The learned potential is poor for open 4f shells, so it melted La in place of Nd, and only the DFT relaxation tells the two apart. There Nd is trivalent, with its 4f electrons held in the core, so their levels are left out of the gap.", "check_against_measurements": "This method missed its check: for six elements, differences between mean shifts were 0.32 V off, where 0.25 was allowed and predicting no change gives 0.44. That supports a large change's direction, and not its size. The other quantities are unchecked. Measured with Dy alone, in other stacks: about −0.25 V from a 1 nm cap, of which an unknown share reached the interface (Van Elshocht et al., Journal of Vacuum Science and Technology B 27, 209, 2009). No measured shift was compared for Nd.", "limits": "There is no silicon channel, gate metal or fixed charge, and the layer was put at the interface by hand. The potentials have no explicit long-range electrostatics. PET-MAD's energies favour large dipoles more than r²SCAN's do, so it probably exaggerates differences between layers. The slab's free faces can set its gap. The melt's height is fixed by an assumed volume for each oxide, which the added thickness mostly repeats.", "note": "This is one small glass. Its step scatters from glass to glass by 0.6 to 1.2 V, depending on the layer, so only the mean of many is a prediction. A state's shares are as our DFT code divides it among the atoms, and another division would give other shares.", "caution": "Some of these results are doubtful; see the notes after them.", "zero_of_the_shifts": "The blank only adds HfO₂ to HfO₂, which should shift nothing, yet its vacuum step lies 0.26 ± 0.05 V from that of the stack with no layer, for an unknown cause. So the zero of these shifts is unsure by about that much, and those from the blank were mostly more negative than the measured ones.", "threshold_shift_of_all_cells_V": {"mean": -0.584, "standard_error": 0.072, "cells": 128, "mean_from_the_stack_with_no_layer": -0.319}, "r2SCAN": {"vacuum_step_hafnia_less_silica_eV": -0.298, "slab_gap_eV": 4.192, "highest_filled_state_shares": {"Si": 0.0, "O": 0.96, "Hf": 0.04, "Nd": 0.0, "Dy": 0.0}, "lowest_empty_state_shares": {"Si": 0.08, "O": 0.55, "Hf": 0.0, "Nd": 0.37, "Dy": 0.0}, "threshold_shift_V": -1.307, "largest_force_left_eV_per_angstrom": 0.084, "dopants": {"Dy": {"effective_coordination_number": 4.87, "oxygen_bond_angstrom": 2.227, "share_of_its_oxygens_on_Si": 0.33, "share_of_its_oxygens_on_Hf": 0.56}, "Nd": {"effective_coordination_number": 5.39, "oxygen_bond_angstrom": 2.378, "share_of_its_oxygens_on_Si": 0.61, "share_of_its_oxygens_on_Hf": 0.35}}, "Si_O_Si_bridges": 40, "oxygens_on_one_Si": 16, "O_O_bonds": 0}, "structure_from_the_learned_potentials": {"cell_angstrom": [10.5, 10.5, 30.0], "elements": "Si Si O O Si O O Si O Si Si Si O O O O Si Si O O O O Si O O O O O Si O Si O O O O O Si O Si O Si O O O O O O O O O Si O Si Si Si Si O Si O O O O O Si Si O O O O O O Si O Hf O Hf O O O O O O O O O Hf O Hf Hf O O O O O O Hf Hf O Hf Hf O O O O O O Hf Hf O Hf Hf Hf O O Hf O Hf O O Hf O Hf O O Hf Hf O Hf O O O O O O Hf O O O O Hf O Hf O O Nd O O O O O Nd Nd Nd Dy O O O O Nd O Dy O Nd O", "tags": "01100001000110100010110101011010010101101011100000010111000111101101010122212111112121121221121211112112222111212221222222221211222111221122111111111111111111111111", "positions_angstrom": [[4.136, 7.156, 6.637], [1.135, 0.834, 16.199], [7.722, 2.83, 11.461], [8.192, 3.64, 8.956], [0.783, 10.255, 6.289], [3.46, 0.611, 9.321], [5.888, 6.121, 8.856], [9.598, 7.185, 14.102], [10.328, 5.417, 8.234], [1.398, 2.364, 6.783], [1.23, 7.497, 6.208], [9.65, 8.978, 16.211], [1.769, 1.305, 17.669], [1.045, 3.868, 6.359], [3.37, 5.338, 10.908], [9.166, 0.664, 9.154], [3.33, 0.616, 7.714], [4.938, 7.411, 9.253], [5.594, 10.444, 17.025], [4.761, 0.127, 7.175], [6.496, 4.324, 13.264], [8.199, 9.644, 16.132], [5.347, 4.935, 7.834], [3.5, 1.117, 11.926], [4.253, 4.158, 8.743], [0.107, 10.176, 16.829], [7.31, 9.97, 7.39], [1.239, 6.549, 10.277], [8.716, 6.844, 11.105], [4.71, 5.647, 6.518], [8.68, 3.686, 10.486], [0.608, 2.029, 8.164], [0.932, 1.259, 5.654], [1.093, 0.751, 10.467], [3.703, 7.352, 8.196], [4.736, 3.306, 11.362], [5.804, 9.42, 7.459], [2.5, 2.873, 10.185], [3.788, 4.0, 15.308], [8.168, 1.87, 7.009], [10.47, 1.569, 9.582], [9.794, 10.191, 6.886], [8.235, 6.8, 14.944], [5.956, 1.682, 12.966], [0.224, 6.104, 14.478], [0.265, 6.257, 5.765], [1.03, 7.616, 7.838], [5.348, 8.243, 6.39], [2.071, 10.156, 7.308], [5.714, 8.797, 8.962], [7.937, 3.423, 7.382], [10.074, 2.84, 10.492], [8.584, 0.428, 7.633], [2.624, 1.296, 10.536], [3.716, 3.928, 10.244], [1.963, 5.928, 11.618], [6.418, 3.913, 7.205], [10.377, 4.962, 6.672], [2.784, 7.264, 5.781], [4.623, 7.661, 10.809], [1.181, 4.687, 12.24], [7.24, 7.441, 11.254], [4.625, 3.519, 16.593], [0.256, 6.779, 9.003], [4.469, 2.292, 12.643], [9.486, 7.276, 12.48], [2.973, 2.084, 7.084], [9.426, 7.411, 9.724], [0.846, 8.879, 5.438], [2.19, 4.234, 15.658], [8.918, 4.305, 6.427], [7.173, 2.909, 13.01], [3.488, 0.321, 24.498], [10.108, 7.319, 23.034], [5.974, 2.07, 22.734], [8.602, 5.446, 20.474], [5.972, 5.569, 22.741], [4.564, 7.308, 20.86], [2.597, 6.899, 12.752], [7.383, 0.45, 20.6], [4.549, 1.994, 18.863], [4.473, 9.023, 18.951], [0.722, 9.068, 22.742], [9.552, 5.713, 18.689], [0.72, 5.57, 22.747], [0.55, 7.355, 19.117], [9.968, 7.576, 17.019], [2.195, 2.07, 24.126], [5.908, 0.321, 19.109], [8.736, 3.818, 24.503], [8.697, 2.075, 22.539], [1.817, 9.043, 18.711], [9.882, 0.403, 20.874], [3.45, 2.076, 22.542], [7.095, 1.924, 18.531], [10.107, 3.819, 23.031], [3.376, 2.142, 20.476], [2.194, 3.688, 19.931], [8.489, 5.856, 16.836], [8.495, 2.172, 20.28], [5.972, 9.068, 22.739], [10.169, 8.627, 14.67], [9.791, 1.938, 18.682], [3.448, 9.067, 22.545], [3.486, 3.819, 24.501], [8.694, 5.568, 22.546], [2.194, 5.568, 24.131], [3.134, 9.042, 20.451], [7.233, 4.238, 17.151], [8.391, 9.094, 20.468], [2.194, 9.068, 24.129], [0.505, 0.248, 19.12], [8.736, 0.322, 24.493], [8.735, 7.319, 24.504], [7.443, 9.068, 24.127], [9.877, 7.255, 20.866], [10.111, 0.32, 23.026], [6.295, 3.818, 24.552], [3.445, 5.568, 22.544], [7.445, 2.07, 24.123], [3.485, 7.318, 24.499], [4.86, 0.32, 23.028], [6.297, 0.321, 24.552], [1.045, 3.818, 24.558], [3.243, 5.515, 20.284], [7.443, 5.568, 24.129], [9.756, 3.787, 20.914], [5.738, 3.69, 18.373], [1.048, 0.32, 24.552], [1.045, 7.321, 24.562], [6.295, 7.32, 24.555], [0.193, 1.967, 15.603], [4.631, 0.286, 20.871], [2.096, 0.464, 20.377], [4.857, 3.819, 23.027], [8.697, 9.065, 22.544], [4.525, 3.835, 20.933], [2.048, 7.293, 20.603], [0.723, 2.071, 22.739], [4.858, 7.317, 23.028], [7.299, 3.982, 19.983], [5.827, 7.386, 19.148], [7.335, 7.094, 20.429], [1.888, 5.906, 18.518], [2.407, 6.928, 15.085], [2.289, 0.14, 15.376], [8.325, 2.565, 14.074], [3.811, 2.956, 13.955], [4.234, 5.461, 14.721], [6.993, 9.095, 19.007], [6.017, 9.349, 11.676], [0.184, 3.808, 14.076], [5.241, 6.116, 12.698], [3.497, 9.973, 17.093], [5.786, 8.392, 13.536], [8.784, 5.2, 11.024], [4.813, 5.509, 18.906], [6.78, 6.972, 17.352], [0.979, 3.856, 17.864], [9.667, 4.286, 16.286], [6.271, 8.576, 15.824], [9.793, 9.109, 19.089], [8.34, 2.131, 16.476], [4.033, 8.212, 16.053]]}, "structure_after_r2SCAN": {"cell_angstrom": [10.5, 10.5, 30.0], "elements": "Si Si O O Si O O Si O Si Si Si O O O O Si Si O O O O Si O O O O O Si O Si O O O O O Si O Si O Si O O O O O O O O O Si O Si Si Si Si O Si O O O O O Si Si O O O O O O Si O Hf O Hf O O O O O O O O O Hf O Hf Hf O O O O O O Hf Hf O Hf Hf O O O O O O Hf Hf O Hf Hf Hf O O Hf O Hf O O Hf O Hf O O Hf Hf O Hf O O O O O O Hf O O O O Hf O Hf O O Nd O O O O O Nd Nd Nd Dy O O O O Nd O Dy O Nd O", "tags": "01100001000110100010110101011010010101101011100000010111000111101101010122212111112121121221121211112112222111212221222222221211222111221122111111111111111111111111", "positions_angstrom": [[4.136, 7.156, 6.637], [0.875, 0.924, 15.832], [7.586, 2.799, 11.317], [8.192, 3.64, 8.956], [0.783, 10.255, 6.289], [3.46, 0.611, 9.321], [5.888, 6.121, 8.856], [9.474, 7.227, 13.869], [10.328, 5.417, 8.234], [1.398, 2.364, 6.783], [1.23, 7.497, 6.208], [9.362, 9.084, 15.88], [1.486, 1.392, 17.315], [1.045, 3.868, 6.359], [3.375, 5.268, 10.942], [9.166, 0.664, 9.154], [3.33, 0.616, 7.714], [4.938, 7.411, 9.253], [5.273, 10.522, 16.628], [4.761, 0.127, 7.175], [6.247, 4.324, 13.043], [7.942, 9.818, 15.807], [5.347, 4.935, 7.834], [3.421, 1.002, 11.879], [4.253, 4.158, 8.743], [-0.12, 10.238, 16.474], [7.31, 9.97, 7.39], [1.249, 6.567, 10.257], [8.633, 6.834, 10.981], [4.71, 5.647, 6.518], [8.638, 3.669, 10.475], [0.608, 2.029, 8.164], [0.932, 1.259, 5.654], [1.049, 0.71, 10.437], [3.703, 7.352, 8.196], [4.708, 3.101, 11.183], [5.804, 9.42, 7.459], [2.425, 2.848, 10.149], [3.546, 3.903, 15.061], [8.168, 1.87, 7.009], [10.455, 1.572, 9.583], [9.794, 10.191, 6.886], [8.055, 6.756, 14.555], [5.871, 1.633, 12.888], [0.093, 6.17, 14.321], [0.265, 6.257, 5.765], [1.03, 7.616, 7.838], [5.348, 8.243, 6.39], [2.071, 10.156, 7.308], [5.714, 8.797, 8.962], [7.937, 3.423, 7.382], [10.027, 2.815, 10.523], [8.584, 0.428, 7.633], [2.569, 1.264, 10.508], [3.675, 3.874, 10.213], [1.936, 5.892, 11.598], [6.418, 3.913, 7.205], [10.377, 4.962, 6.672], [2.784, 7.264, 5.781], [4.552, 7.673, 10.783], [1.111, 4.648, 12.125], [7.167, 7.442, 11.136], [4.357, 3.366, 16.317], [0.256, 6.779, 9.003], [4.379, 2.201, 12.517], [9.49, 7.32, 12.254], [2.973, 2.084, 7.084], [9.37, 7.379, 9.612], [0.846, 8.879, 5.438], [1.936, 4.145, 15.382], [8.918, 4.305, 6.427], [6.992, 2.944, 12.834], [3.106, 0.298, 24.025], [9.726, 7.295, 22.562], [5.592, 2.046, 22.262], [8.262, 5.422, 20.027], [5.59, 5.545, 22.269], [4.198, 7.286, 20.395], [2.559, 6.836, 12.752], [7.042, 0.382, 20.184], [4.23, 1.938, 18.476], [4.15, 9.017, 18.515], [0.341, 9.044, 22.27], [9.247, 5.702, 18.26], [0.339, 5.546, 22.275], [0.203, 7.343, 18.641], [9.601, 7.649, 16.653], [1.813, 2.046, 23.654], [5.578, 0.302, 18.722], [8.355, 3.794, 24.03], [8.316, 2.051, 22.066], [1.49, 9.043, 18.27], [9.536, 0.439, 20.407], [3.068, 2.053, 22.07], [6.784, 1.905, 18.166], [9.726, 3.795, 22.559], [2.996, 2.121, 20.012], [1.846, 3.712, 19.464], [8.153, 5.85, 16.444], [8.163, 2.133, 19.857], [5.591, 9.044, 22.266], [9.882, 8.734, 14.361], [9.472, 1.972, 18.232], [3.067, 9.043, 22.073], [3.104, 3.795, 24.028], [8.313, 5.544, 22.074], [1.812, 5.544, 23.658], [2.785, 9.01, 19.987], [6.931, 4.224, 16.807], [8.034, 9.032, 19.995], [1.812, 9.044, 23.657], [0.179, 0.258, 18.691], [8.355, 0.298, 24.02], [8.353, 7.295, 24.032], [7.061, 9.044, 23.654], [9.514, 7.243, 20.399], [9.729, 0.296, 22.553], [5.914, 3.794, 24.08], [3.063, 5.544, 22.072], [7.063, 2.046, 23.65], [3.103, 7.294, 24.027], [4.479, 0.296, 22.556], [5.916, 0.297, 24.08], [0.663, 3.794, 24.086], [2.906, 5.496, 19.802], [7.061, 5.544, 23.657], [9.411, 3.766, 20.449], [5.432, 3.648, 18.053], [0.666, 0.296, 24.08], [0.663, 7.297, 24.09], [5.913, 7.296, 24.082], [-0.1, 2.047, 15.296], [4.263, 0.252, 20.43], [1.751, 0.436, 19.954], [4.475, 3.795, 22.554], [8.315, 9.041, 22.072], [4.181, 3.812, 20.438], [1.695, 7.227, 20.104], [0.341, 2.047, 22.266], [4.476, 7.293, 22.556], [6.947, 3.97, 19.607], [5.468, 7.365, 18.704], [6.976, 7.069, 19.969], [1.555, 5.954, 17.878], [2.236, 6.706, 15.114], [2.032, 0.3, 14.972], [8.188, 2.668, 13.857], [3.629, 2.908, 13.732], [4.043, 5.389, 14.619], [6.661, 9.066, 18.508], [5.96, 9.34, 11.565], [-0.1, 3.881, 13.854], [5.045, 6.229, 12.709], [3.194, 10.042, 16.676], [5.663, 8.4, 13.426], [8.722, 5.182, 11.018], [4.473, 5.507, 18.443], [6.463, 6.947, 16.936], [0.616, 3.823, 17.459], [9.364, 4.3, 15.945], [6.015, 8.699, 15.609], [9.47, 9.122, 18.665], [8.089, 2.188, 16.177], [3.763, 8.248, 15.748]]}, "notes_on_the_results": {"known_limit": "Where our DFT code holds a lanthanide's 4f shell in the core, it uses pslibrary's PAW files with an added f projector. That projector was set by agreement with VASP, so a repeat in VASP isn't wholly independent. "}, "run_times": ["melt and quench of 2 cells with the learned potential PET-MAD, 64 runs (164 atoms): 2,217 to 6,336 s each on 4 vCPUs (AMD EPYC, Intel Xeon).", "r²SCAN relaxation in our DFT code, 128 runs (164 atoms): 153 to 1,060 s each on 16 vCPUs (AMD EPYC, Intel Xeon).", "HSE06 single point in our DFT code, 4 runs (164 atoms): 430 to 1,171 s each on 16 vCPUs (AMD EPYC, Intel Xeon)."]}